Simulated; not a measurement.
{"material": "amorphous Ga₂Si₂O₇ on GaN", "family": "amorphous insulators on GaN and silicon carbide", "design": {"channel": "GaN", "host": "Ga", "guest": "Si", "share": 0.5, "nitrogen": 0}, "what": "one periodic stack of amorphous Ga₂Si₂O₇ and GaN(0001), with two interfaces", "formula": "Ga142H18N120O86Si22", "method": "Quenched from the melt with the learned potential PET-MAD, and partly relaxed in r²SCAN with the channel's inner planes held. The barriers use this stack's line-up, HSE06 edges for the channel, and dielectric-dependent PBE0 edges for the vibrating glass. The channel is two mirrored halves, whose backs are capped with hydrogen and face each other across a gap.", "check_against_measurements": {"summary": "Barriers for holes were compared with 18 photoemission values from three groups, mostly of simple oxides on GaN. A change of insulator within one group's values was 0.63 eV off, against 1.03 eV for predicting no change, but among the metal oxides alone it was hardly better than predicting no change. Barriers for electrons failed the same check (1.6 eV off, no better than no change), and oxynitrides, the interface's own dipole and the other properties are unchecked.", "properties": {"barrier for holes": {"bar": "missed, with an error in a change of 0.63 eV, where 0.5 was allowed and predicting no change gives 1.03", "least_change_taken_as_resolved": "0.65 eV"}}, "failed": {"barrier for electrons": "an error in a change of 1.63 eV, against a bar of 0.50 and 1.60 for predicting no change"}}, "known_limit": "Against 12 measured cases on GaN and SiC, ten of this method's conduction edges were within about 0.8 eV, as often high as low. MgO's was about 3 eV too low, and that of an oxide of Al and Ti 1.5 eV too high. So a change in the barrier for electrons between insulators was no better than predicting none.", "caveats": ["By our own rule, a cell is partly crystallised if its cations' strongest Bragg peak is over half a perfect crystal's. Glassy ones have 0.15 to 0.4 of it, and some lie between.", "The hybrid's gaps of these glasses can miss those of real films by about 2 eV either way. Silica's is 9.9 eV against a measured 8.9 (Afanas'ev and Stesmans, 2000), and MgO's barriers on GaN are 2.3 eV for holes and 0.1 for electrons, against a measured 1.2 and 2.8 (Supardan and colleagues, 2019)."], "against_photoemission": "This very pair wasn't compared. In the check's Ga₂O₃ on GaN, the insulator's conduction edge over the channel's valence edge is 0.38 eV below one group's measured value, and the barrier for holes is within 0.1 eV of one group's measured value. In the check's SiO₂ on GaN, the barrier for holes is within 0.1 eV of the median of 2 series of measurements (whose values span 1.2 eV). This design may miss by another amount.", "quench_ps": 13.8, "partly_crystallised": false, "strongest_bragg_peak_of_the_cations": 0.382, "barriers_ev": {"electrons": 2.083, "holes": 1.6}, "r2scan_gap_at_one_k_point_ev": 1.939, "largest_force_left_ev_angstrom": 0.138, "structure_from_learned_potential": {"lattice_angstrom": [[9.567, 5.524, 0.0], [-9.567, 5.524, 0.0], [0.0, 0.0, 47.57]], "sites_fractional": [["Ga", 0.0003, 0.4971, 0.5897], ["Ga", 0.1568, 0.8266, 0.5891], ["Ga", 0.9974, 1.0, 0.5915], ["Ga", 0.1683, 0.3286, 0.59], ["Ga", 0.3325, 0.6658, 0.5869], ["Ga", 0.3285, 0.1637, 0.588], ["Ga", 0.4979, 0.5012, 0.5896], ["Ga", 0.67, 0.8326, 0.5889], ["Ga", 0.4947, 0.9952, 0.5885], ["Ga", 0.6623, 0.3277, 0.59], ["Ga", 0.8313, 0.6615, 0.5881], ["Ga", 0.8298, 0.1646, 0.5897], ["N", 0.1637, 0.6628, 0.5754], ["N", 0.327, 0.9927, 0.5757], ["N", 0.1634, 0.1625, 0.5756], ["N", 0.3326, 0.4988, 0.5759], ["N", 0.5028, 0.8337, 0.5761], ["N", 0.4989, 0.3355, 0.5766], ["N", 0.6647, 0.6636, 0.5754], ["N", 0.8322, 0.0006, 0.5761], ["N", 0.6624, 0.1615, 0.5759], ["N", 0.8313, 0.4934, 0.5766], ["N", 0.9946, 0.832, 0.5764], ["N", 0.0007, 0.3303, 0.5772], ["Ga", 0.1658, 0.6661, 0.5347], ["Ga", 0.3324, 0.9988, 0.5349], ["Ga", 0.1657, 0.1658, 0.5351], ["Ga", 0.3334, 0.4993, 0.5349], ["Ga", 0.5013, 0.8342, 0.5349], ["Ga", 0.5003, 0.3342, 0.5354], ["Ga", 0.6662, 0.6661, 0.5348], ["Ga", 0.8338, 0.0004, 0.5354], ["Ga", 0.6665, 0.166, 0.5351], ["Ga", 0.833, 0.4988, 0.5353], ["Ga", 0.9995, 0.8341, 0.5353], ["Ga", 0.0004, 0.3329, 0.5357], ["N", 0.0, 0.5, 0.5218], ["N", 0.1667, 0.8333, 0.5218], ["N", 0.0, 0.0, 0.5218], ["N", 0.1667, 0.3333, 0.5218], ["N", 0.3333, 0.6667, 0.5218], ["N", 0.3333, 0.1667, 0.5218], ["N", 0.5, 0.5, 0.5218], ["N", 0.6667, 0.8333, 0.5218], ["N", 0.5, 0.0, 0.5218], ["N", 0.6667, 0.3333, 0.5218], ["N", 0.8333, 0.6667, 0.5218], ["N", 0.8333, 0.1667, 0.5218], ["Ga", 0.0, 0.5, 0.4806], ["Ga", 0.1667, 0.8333, 0.4806], ["Ga", 0.0, 0.0, 0.4806], ["Ga", 0.1667, 0.3333, 0.4806], ["Ga", 0.3333, 0.6667, 0.4806], ["Ga", 0.3333, 0.1667, 0.4806], ["Ga", 0.5, 0.5, 0.4806], ["Ga", 0.6667, 0.8333, 0.4806], ["Ga", 0.5, 0.0, 0.4806], ["Ga", 0.6667, 0.3333, 0.4806], ["Ga", 0.8333, 0.6667, 0.4806], ["Ga", 0.8333, 0.1667, 0.4806], ["N", 0.1667, 0.6667, 0.4672], ["N", 0.3333, 1.0, 0.4672], ["N", 0.1667, 0.1667, 0.4672], ["N", 0.3333, 0.5, 0.4672], ["N", 0.5, 0.8333, 0.4672], ["N", 0.5, 0.3333, 0.4672], ["N", 0.6667, 0.6667, 0.4672], ["N", 0.8333, 1.0, 0.4672], ["N", 0.6667, 0.1667, 0.4672], ["N", 0.8333, 0.5, 0.4672], ["N", 0.0, 0.8333, 0.4672], ["N", 1.0, 0.3333, 0.4672], ["Ga", 0.1667, 0.6667, 0.426], ["Ga", 0.3333, 1.0, 0.426], ["Ga", 0.1667, 0.1667, 0.426], ["Ga", 0.3333, 0.5, 0.426], ["Ga", 0.5, 0.8333, 0.426], ["Ga", 0.5, 0.3333, 0.426], ["Ga", 0.6667, 0.6667, 0.426], ["Ga", 0.8333, 1.0, 0.426], ["Ga", 0.6667, 0.1667, 0.426], ["Ga", 0.8333, 0.5, 0.426], ["Ga", 0.0, 0.8333, 0.426], ["Ga", 1.0, 0.3333, 0.426], ["N", 0.0, 0.5, 0.4126], ["N", 0.1667, 0.8333, 0.4126], ["N", 0.0, 0.0, 0.4126], ["N", 0.1667, 0.3333, 0.4126], ["N", 0.3333, 0.6667, 0.4126], ["N", 0.3333, 0.1667, 0.4126], ["N", 0.5, 0.5, 0.4126], ["N", 0.6667, 0.8333, 0.4126], ["N", 0.5, 0.0, 0.4126], ["N", 0.6667, 0.3333, 0.4126], ["N", 0.8333, 0.6667, 0.4126], ["N", 0.8333, 0.1667, 0.4126], ["Ga", 0.0, 0.5, 0.3714], ["Ga", 0.1667, 0.8333, 0.3714], ["Ga", 0.0, 0.0, 0.3714], ["Ga", 0.1667, 0.3333, 0.3714], ["Ga", 0.3333, 0.6667, 0.3714], ["Ga", 0.3333, 0.1667, 0.3714], ["Ga", 0.5, 0.5, 0.3714], ["Ga", 0.6667, 0.8333, 0.3714], ["Ga", 0.5, 0.0, 0.3714], ["Ga", 0.6667, 0.3333, 0.3714], ["Ga", 0.8333, 0.6667, 0.3714], ["Ga", 0.8333, 0.1667, 0.3714], ["N", 0.1667, 0.6667, 0.358], ["N", 0.3333, 1.0, 0.358], ["N", 0.1667, 0.1667, 0.358], ["N", 0.3333, 0.5, 0.358], ["N", 0.5, 0.8333, 0.358], ["N", 0.5, 0.3333, 0.358], ["N", 0.6667, 0.6667, 0.358], ["N", 0.8333, 1.0, 0.358], ["N", 0.6667, 0.1667, 0.358], ["N", 0.8333, 0.5, 0.358], ["N", 0.0, 0.8333, 0.358], ["N", 1.0, 0.3333, 0.358], ["H", 0.3333, 1.0, 0.3365], ["H", 0.1667, 0.1667, 0.3365], ["H", 0.3333, 0.5, 0.3365], ["H", 0.5, 0.8333, 0.3365], ["H", 0.6667, 0.6667, 0.3365], ["H", 0.6667, 0.1667, 0.3365], ["H", 0.8333, 0.5, 0.3365], ["H", 0.0, 0.8333, 0.3365], ["H", 1.0, 0.3333, 0.3365], ["Ga", 0.9906, 0.4912, 0.9988], ["Ga", 0.1706, 0.829, 0.0005], ["Ga", 0.0048, 0.002, 0.0027], ["Ga", 0.1674, 0.3317, 0.9995], ["Ga", 0.3295, 0.666, 0.9969], ["Ga", 0.3368, 0.1676, 0.0023], ["Ga", 0.506, 0.502, 0.9987], ["Ga", 0.6674, 0.8297, 0.0006], ["Ga", 0.5086, 0.9982, 0.9989], ["Ga", 0.6656, 0.3276, 0.003], ["Ga", 0.8375, 0.6699, 0.0018], ["Ga", 0.8358, 0.1621, 0.0006], ["N", 0.1604, 0.6584, 0.0128], ["N", 0.3384, 0.9985, 0.012], ["N", 0.1707, 0.1683, 0.0151], ["N", 0.3365, 0.5014, 0.0108], ["N", 0.4964, 0.8263, 0.0134], ["N", 0.5014, 0.3349, 0.0142], ["N", 0.6682, 0.665, 0.0138], ["N", 0.8361, 0.9948, 0.0149], ["N", 0.6699, 0.1639, 0.0148], ["N", 0.8304, 0.4998, 0.0141], ["N", 0.0073, 0.8347, 0.0141], ["N", 0.0016, 0.3315, 0.0131], ["Ga", 0.166, 0.6648, 0.054], ["Ga", 0.3346, 0.9995, 0.0542], ["Ga", 0.1671, 0.1675, 0.0554], ["Ga", 0.3341, 0.501, 0.0532], ["Ga", 0.4989, 0.8319, 0.054], ["Ga", 0.5004, 0.3345, 0.055], ["Ga", 0.6664, 0.6666, 0.0547], ["Ga", 0.8333, 0.9992, 0.0551], ["Ga", 0.6669, 0.1654, 0.0551], ["Ga", 0.8337, 0.5003, 0.0549], ["Ga", 0.0013, 0.8336, 0.0551], ["Ga", 0.0002, 0.3331, 0.0542], ["N", 0.0, 0.5, 0.0681], ["N", 0.1667, 0.8333, 0.0681], ["N", 0.0, 0.0, 0.0681], ["N", 0.1667, 0.3333, 0.0681], ["N", 0.3333, 0.6667, 0.0681], ["N", 0.3333, 0.1667, 0.0681], ["N", 0.5, 0.5, 0.0681], ["N", 0.6667, 0.8333, 0.0681], ["N", 0.5, 0.0, 0.0681], ["N", 0.6667, 0.3333, 0.0681], ["N", 0.8333, 0.6667, 0.0681], ["N", 0.8333, 0.1667, 0.0681], ["Ga", 0.0, 0.5, 0.1092], ["Ga", 0.1667, 0.8333, 0.1092], ["Ga", 0.0, 0.0, 0.1092], ["Ga", 0.1667, 0.3333, 0.1092], ["Ga", 0.3333, 0.6667, 0.1092], ["Ga", 0.3333, 0.1667, 0.1092], ["Ga", 0.5, 0.5, 0.1092], ["Ga", 0.6667, 0.8333, 0.1092], ["Ga", 0.5, 0.0, 0.1092], ["Ga", 0.6667, 0.3333, 0.1092], ["Ga", 0.8333, 0.6667, 0.1092], ["Ga", 0.8333, 0.1667, 0.1092], ["N", 0.1667, 0.6667, 0.1227], ["N", 0.3333, 1.0, 0.1227], ["N", 0.1667, 0.1667, 0.1227], ["N", 0.3333, 0.5, 0.1227], ["N", 0.5, 0.8333, 0.1227], ["N", 0.5, 0.3333, 0.1227], ["N", 0.6667, 0.6667, 0.1227], ["N", 0.8333, 1.0, 0.1227], ["N", 0.6667, 0.1667, 0.1227], ["N", 0.8333, 0.5, 0.1227], ["N", 0.0, 0.8333, 0.1227], ["N", 1.0, 0.3333, 0.1227], ["Ga", 0.1667, 0.6667, 0.1638], ["Ga", 0.3333, 1.0, 0.1638], ["Ga", 0.1667, 0.1667, 0.1638], ["Ga", 0.3333, 0.5, 0.1638], ["Ga", 0.5, 0.8333, 0.1638], ["Ga", 0.5, 0.3333, 0.1638], ["Ga", 0.6667, 0.6667, 0.1638], ["Ga", 0.8333, 1.0, 0.1638], ["Ga", 0.6667, 0.1667, 0.1638], ["Ga", 0.8333, 0.5, 0.1638], ["Ga", 0.0, 0.8333, 0.1638], ["Ga", 1.0, 0.3333, 0.1638], ["N", 0.0, 0.5, 0.1772], ["N", 0.1667, 0.8333, 0.1772], ["N", 0.0, 0.0, 0.1772], ["N", 0.1667, 0.3333, 0.1772], ["N", 0.3333, 0.6667, 0.1772], ["N", 0.3333, 0.1667, 0.1772], ["N", 0.5, 0.5, 0.1772], ["N", 0.6667, 0.8333, 0.1772], ["N", 0.5, 0.0, 0.1772], ["N", 0.6667, 0.3333, 0.1772], ["N", 0.8333, 0.6667, 0.1772], ["N", 0.8333, 0.1667, 0.1772], ["Ga", 0.0, 0.5, 0.2184], ["Ga", 0.1667, 0.8333, 0.2184], ["Ga", 0.0, 0.0, 0.2184], ["Ga", 0.1667, 0.3333, 0.2184], ["Ga", 0.3333, 0.6667, 0.2184], ["Ga", 0.3333, 0.1667, 0.2184], ["Ga", 0.5, 0.5, 0.2184], ["Ga", 0.6667, 0.8333, 0.2184], ["Ga", 0.5, 0.0, 0.2184], ["Ga", 0.6667, 0.3333, 0.2184], ["Ga", 0.8333, 0.6667, 0.2184], ["Ga", 0.8333, 0.1667, 0.2184], ["N", 0.1667, 0.6667, 0.2318], ["N", 0.3333, 1.0, 0.2318], ["N", 0.1667, 0.1667, 0.2318], ["N", 0.3333, 0.5, 0.2318], ["N", 0.5, 0.8333, 0.2318], ["N", 0.5, 0.3333, 0.2318], ["N", 0.6667, 0.6667, 0.2318], ["N", 0.8333, 1.0, 0.2318], ["N", 0.6667, 0.1667, 0.2318], ["N", 0.8333, 0.5, 0.2318], ["N", 0.0, 0.8333, 0.2318], ["N", 1.0, 0.3333, 0.2318], ["H", 0.3333, 1.0, 0.2533], ["H", 0.1667, 0.1667, 0.2533], ["H", 0.3333, 0.5, 0.2533], ["H", 0.5, 0.8333, 0.2533], ["H", 0.6667, 0.6667, 0.2533], ["H", 0.6667, 0.1667, 0.2533], ["H", 0.8333, 0.5, 0.2533], ["H", 0.0, 0.8333, 0.2533], ["H", 1.0, 0.3333, 0.2533], ["O", 0.9921, 0.485, 0.629], ["O", 0.9496, 0.6702, 0.8767], ["O", 0.2234, 0.3454, 0.6265], ["Ga", 0.8347, 0.9023, 0.7447], ["O", 0.1899, 0.1525, 0.9175], ["O", 0.6956, 0.7571, 0.722], ["O", 0.6996, 0.1453, 0.7793], ["O", 0.843, 0.5664, 0.7316], ["Si", 0.7326, 0.1334, 0.9001], ["O", 0.8748, 0.4295, 0.6767], ["O", 0.2835, 0.663, 0.9595], ["O", 0.7796, 0.2619, 0.729], ["Ga", 0.3803, 0.9833, 0.7369], ["O", 0.9204, 0.4443, 0.963], ["Si", 0.8296, 0.575, 0.7673], ["Si", 0.7123, 0.1144, 0.7446], ["O", 0.6944, 0.683, 0.673], ["O", 0.5421, 0.9845, 0.9621], ["O", 0.9662, 0.7177, 0.7766], ["O", 0.1044, 0.3499, 0.8543], ["O", 0.5909, 0.649, 0.8162], ["O", 0.7308, 0.4703, 0.9287], ["O", 0.9557, 0.7042, 0.683], ["O", 0.1983, 0.9999, 0.8153], ["O", 0.8599, 0.7165, 0.9635], ["Si", 0.0454, 0.6032, 0.885], ["O", 0.7758, 0.9907, 0.6794], ["Ga", 0.2997, 0.8159, 0.6423], ["O", 0.7349, 0.9902, 0.8255], ["O", 0.2239, 0.4194, 0.7698], ["O", 0.6378, 0.2886, 0.9643], ["Ga", 0.3455, 0.0535, 0.8394], ["O", 0.8621, 0.1731, 0.8789], ["O", 0.6716, 0.8343, 0.962], ["O", 0.2722, 0.4747, 0.6731], ["O", 0.1889, 0.6627, 0.8669], ["O", 0.35, 0.1575, 0.6254], ["Si", 0.1573, 0.2688, 0.7853], ["Ga", 0.6503, 0.8198, 0.6898], ["O", 0.4983, 0.2535, 0.7618], ["Ga", 0.4171, 0.9606, 0.8885], ["O", 0.2435, 0.3008, 0.8152], ["O", 0.9935, 0.1938, 0.789], ["Ga", 0.0062, 0.6213, 0.6552], ["O", 0.8619, 0.2922, 0.8304], ["Si", 0.9032, 0.7808, 0.8883], ["O", 0.4638, 0.1596, 0.6716], ["Si", 0.6805, 0.9802, 0.9514], ["O", 0.6007, 0.3811, 0.7104], ["Ga", 0.7115, 0.6257, 0.9382], ["O", 0.1607, 0.8138, 0.96], ["O", 0.1695, 0.7248, 0.8139], ["Si", 0.6927, 0.6775, 0.639], ["O", 0.3567, 0.1496, 0.7185], ["Ga", 0.132, 0.8348, 0.7928], ["O", 0.1947, 0.6905, 0.6707], ["O", 0.2511, 0.824, 0.7185], ["Si", 0.4861, 0.6497, 0.8404], ["Ga", 0.4035, 0.604, 0.6509], ["O", 0.4659, 0.7495, 0.6791], ["O", 0.3756, 0.6893, 0.8269], ["Si", 0.6304, 0.6785, 0.783], ["O", 0.0669, 0.0189, 0.9641], ["Ga", 0.753, 0.8883, 0.851], ["Si", 0.7843, 0.373, 0.9436], ["Si", 0.3103, 0.1928, 0.8938], ["O", 0.6986, 0.9931, 0.9175], ["Ga", 0.8112, 0.6912, 0.707], ["O", 0.6312, 0.2732, 0.6273], ["O", 0.0943, 0.6319, 0.9182], ["Si", 0.3136, 0.1311, 0.6841], ["Ga", 0.6366, 0.2713, 0.7887], ["O", 0.7785, 0.2633, 0.9214], ["Ga", 0.0995, 0.8428, 0.7045], ["O", 0.592, 0.0985, 0.8837], ["O", 0.2, 0.9729, 0.6784], ["O", 0.8965, 0.8716, 0.8625], ["O", 0.8039, 0.6369, 0.6268], ["O", 0.3239, 0.0642, 0.8788], ["Ga", 0.8334, 0.1489, 0.8067], ["O", 0.5518, 0.0095, 0.7337], ["O", 0.7984, 0.4321, 0.7826], ["Si", 0.9443, 0.3145, 0.8593], ["O", 0.8115, 0.0499, 0.7405], ["O", 0.3425, 0.853, 0.9181], ["Ga", 0.9087, 0.3225, 0.6518], ["O", 0.9624, 0.8628, 0.7242], ["O", 0.2855, 0.9608, 0.7691], ["O", 0.2053, 0.1727, 0.7684], ["O", 0.0216, 0.2483, 0.6652], ["O", 0.3522, 0.6947, 0.6253], ["Si", 0.4722, 0.3123, 0.7318], ["Ga", 0.3231, 0.1308, 0.786], ["Si", 0.1865, 0.1735, 0.9506], ["O", 0.4739, 0.184, 0.813], ["O", 0.6829, 0.5739, 0.7714], ["O", 0.4569, 0.2977, 0.908], ["O", 0.4046, 0.4109, 0.7346], ["Ga", 0.884, 0.0509, 0.6493], ["O", 0.0302, 0.8762, 0.9099], ["Ga", 0.5186, 0.3357, 0.9434], ["O", 0.2609, 0.2404, 0.8666], ["Si", 0.1909, 0.3187, 0.6598], ["O", 0.8223, 0.1636, 0.629], ["O", 0.3719, 0.9043, 0.8497], ["Si", 0.4814, 0.1528, 0.6382], ["Si", 0.2466, 0.3512, 0.847], ["O", 0.4855, 0.635, 0.7667], ["O", 0.3411, 0.2011, 0.9629], ["O", 0.8193, 0.1148, 0.9642], ["O", 0.5494, 0.5055, 0.9596], ["Si", 0.3544, 0.5136, 0.7495], ["O", 0.7566, 0.7142, 0.9056], ["O", 0.9524, 0.4394, 0.8784], ["Si", 0.2719, 0.7399, 0.8384], ["O", 0.3884, 0.4954, 0.8534], ["O", 0.2567, 0.234, 0.6755], ["Ga", 0.0222, 0.8491, 0.9462], ["O", 0.1328, 0.783, 0.6271], ["Si", 0.227, 0.7362, 0.9381], ["Ga", 0.2982, 0.6929, 0.7014], ["O", 0.1601, 0.2939, 0.9617], ["O", 0.5256, 0.5572, 0.6302], ["O", 0.0013, 0.0206, 0.629], ["O", 0.2988, 0.5868, 0.7284], ["O", 0.7602, 0.834, 0.779], ["O", 0.5822, 0.7595, 0.8639], ["O", 0.4568, 0.9905, 0.6299], ["Ga", 0.7741, 0.3957, 0.71], ["O", 0.7022, 0.821, 0.6272]]}, "structure_after_r2scan": {"lattice_angstrom": [[9.567, 5.524, 0.0], [-9.567, 5.524, 0.0], [0.0, 0.0, 47.57]], "sites_fractional": [["Ga", 0.0, 0.5, 0.5904], ["Ga", 0.1562, 0.8293, 0.5893], ["Ga", 0.9967, 0.003, 0.5918], ["Ga", 0.1679, 0.3312, 0.5902], ["Ga", 0.3318, 0.668, 0.5873], ["Ga", 0.3282, 0.1659, 0.5882], ["Ga", 0.4973, 0.5039, 0.5902], ["Ga", 0.6697, 0.8353, 0.5889], ["Ga", 0.4945, 0.9979, 0.589], ["Ga", 0.6615, 0.33, 0.5902], ["Ga", 0.8302, 0.6637, 0.5887], ["Ga", 0.8299, 0.1679, 0.59], ["N", 0.1632, 0.6652, 0.5756], ["N", 0.3271, 0.995, 0.5758], ["N", 0.1633, 0.165, 0.5757], ["N", 0.3325, 0.5014, 0.5761], ["N", 0.5023, 0.8361, 0.5762], ["N", 0.4987, 0.3381, 0.5767], ["N", 0.664, 0.6656, 0.5755], ["N", 0.8319, 0.0036, 0.5762], ["N", 0.6619, 0.1638, 0.5761], ["N", 0.8308, 0.4959, 0.5769], ["N", 0.9937, 0.8342, 0.5766], ["N", 0.0006, 0.3335, 0.5773], ["Ga", 0.1657, 0.6663, 0.5349], ["Ga", 0.3324, 0.999, 0.5351], ["Ga", 0.1657, 0.1661, 0.5353], ["Ga", 0.3335, 0.4996, 0.5351], ["Ga", 0.5012, 0.8345, 0.5351], ["Ga", 0.5003, 0.3347, 0.5355], ["Ga", 0.6661, 0.6662, 0.5349], ["Ga", 0.8339, 0.0009, 0.5355], ["Ga", 0.6663, 0.1661, 0.5352], ["Ga", 0.833, 0.4991, 0.5356], ["Ga", 0.9993, 0.8343, 0.5355], ["Ga", 0.0005, 0.3334, 0.5358], ["N", 0.0, 0.5, 0.5218], ["N", 0.1667, 0.8333, 0.5218], ["N", 0.0, 0.0, 0.5218], ["N", 0.1667, 0.3333, 0.5218], ["N", 0.3333, 0.6667, 0.5218], ["N", 0.3333, 0.1667, 0.5218], ["N", 0.5, 0.5, 0.5218], ["N", 0.6667, 0.8333, 0.5218], ["N", 0.5, 0.0, 0.5218], ["N", 0.6667, 0.3333, 0.5218], ["N", 0.8333, 0.6667, 0.5218], ["N", 0.8333, 0.1667, 0.5218], ["Ga", 0.0, 0.5, 0.4806], ["Ga", 0.1667, 0.8333, 0.4806], ["Ga", 0.0, 0.0, 0.4806], ["Ga", 0.1667, 0.3333, 0.4806], ["Ga", 0.3333, 0.6667, 0.4806], ["Ga", 0.3333, 0.1667, 0.4806], ["Ga", 0.5, 0.5, 0.4806], ["Ga", 0.6667, 0.8333, 0.4806], ["Ga", 0.5, 0.0, 0.4806], ["Ga", 0.6667, 0.3333, 0.4806], ["Ga", 0.8333, 0.6667, 0.4806], ["Ga", 0.8333, 0.1667, 0.4806], ["N", 0.1667, 0.6667, 0.4672], ["N", 0.3333, 1.0, 0.4672], ["N", 0.1667, 0.1667, 0.4672], ["N", 0.3333, 0.5, 0.4672], ["N", 0.5, 0.8333, 0.4672], ["N", 0.5, 0.3333, 0.4672], ["N", 0.6667, 0.6667, 0.4672], ["N", 0.8333, 1.0, 0.4672], ["N", 0.6667, 0.1667, 0.4672], ["N", 0.8333, 0.5, 0.4672], ["N", 0.0, 0.8333, 0.4672], ["N", 1.0, 0.3333, 0.4672], ["Ga", 0.1667, 0.6667, 0.426], ["Ga", 0.3333, 1.0, 0.426], ["Ga", 0.1667, 0.1667, 0.426], ["Ga", 0.3333, 0.5, 0.426], ["Ga", 0.5, 0.8333, 0.426], ["Ga", 0.5, 0.3333, 0.426], ["Ga", 0.6667, 0.6667, 0.426], ["Ga", 0.8333, 1.0, 0.426], ["Ga", 0.6667, 0.1667, 0.426], ["Ga", 0.8333, 0.5, 0.426], ["Ga", 0.0, 0.8333, 0.426], ["Ga", 1.0, 0.3333, 0.426], ["N", 0.0, 0.5, 0.4126], ["N", 0.1667, 0.8333, 0.4126], ["N", 0.0, 0.0, 0.4126], ["N", 0.1667, 0.3333, 0.4126], ["N", 0.3333, 0.6667, 0.4126], ["N", 0.3333, 0.1667, 0.4126], ["N", 0.5, 0.5, 0.4126], ["N", 0.6667, 0.8333, 0.4126], ["N", 0.5, 0.0, 0.4126], ["N", 0.6667, 0.3333, 0.4126], ["N", 0.8333, 0.6667, 0.4126], ["N", 0.8333, 0.1667, 0.4126], ["Ga", 0.0, 0.5, 0.3714], ["Ga", 0.1667, 0.8333, 0.3714], ["Ga", 0.0, 0.0, 0.3714], ["Ga", 0.1667, 0.3333, 0.3714], ["Ga", 0.3333, 0.6667, 0.3714], ["Ga", 0.3333, 0.1667, 0.3714], ["Ga", 0.5, 0.5, 0.3714], ["Ga", 0.6667, 0.8333, 0.3714], ["Ga", 0.5, 0.0, 0.3714], ["Ga", 0.6667, 0.3333, 0.3714], ["Ga", 0.8333, 0.6667, 0.3714], ["Ga", 0.8333, 0.1667, 0.3714], ["N", 0.1667, 0.6667, 0.358], ["N", 0.3333, 1.0, 0.358], ["N", 0.1667, 0.1667, 0.358], ["N", 0.3333, 0.5, 0.358], ["N", 0.5, 0.8333, 0.358], ["N", 0.5, 0.3333, 0.358], ["N", 0.6667, 0.6667, 0.358], ["N", 0.8333, 1.0, 0.358], ["N", 0.6667, 0.1667, 0.358], ["N", 0.8333, 0.5, 0.358], ["N", 0.0, 0.8333, 0.358], ["N", 1.0, 0.3333, 0.358], ["H", 0.3333, 1.0, 0.3365], ["H", 0.1667, 0.1667, 0.3365], ["H", 0.3333, 0.5, 0.3365], ["H", 0.5, 0.8333, 0.3365], ["H", 0.6667, 0.6667, 0.3365], ["H", 0.6667, 0.1667, 0.3365], ["H", 0.8333, 0.5, 0.3365], ["H", 0.0, 0.8333, 0.3365], ["H", 1.0, 0.3333, 0.3365], ["Ga", 0.9914, 0.4931, 0.9988], ["Ga", 0.1716, 0.831, 0.0003], ["Ga", 0.006, 0.0037, 0.0025], ["Ga", 0.1684, 0.3332, 0.9993], ["Ga", 0.3302, 0.668, 0.9968], ["Ga", 0.3377, 0.1689, 0.0021], ["Ga", 0.5067, 0.5034, 0.9988], ["Ga", 0.6683, 0.8311, 0.0004], ["Ga", 0.5101, 0.9999, 0.9988], ["Ga", 0.6667, 0.3293, 0.003], ["Ga", 0.8386, 0.6717, 0.0017], ["Ga", 0.8368, 0.1634, 0.0006], ["N", 0.1612, 0.6602, 0.0127], ["N", 0.3398, 0.0001, 0.0119], ["N", 0.1719, 0.1697, 0.015], ["N", 0.3373, 0.5031, 0.0108], ["N", 0.4976, 0.8278, 0.0133], ["N", 0.502, 0.336, 0.0142], ["N", 0.6693, 0.6666, 0.0138], ["N", 0.8372, 0.9959, 0.0148], ["N", 0.6712, 0.1657, 0.0148], ["N", 0.8313, 0.5015, 0.0141], ["N", 0.0084, 0.8366, 0.014], ["N", 0.0027, 0.3332, 0.0129], ["Ga", 0.1659, 0.665, 0.0539], ["Ga", 0.3348, 0.9997, 0.054], ["Ga", 0.1672, 0.1676, 0.0553], ["Ga", 0.3341, 0.5012, 0.0532], ["Ga", 0.499, 0.8321, 0.054], ["Ga", 0.5004, 0.3345, 0.055], ["Ga", 0.6666, 0.6668, 0.0546], ["Ga", 0.8334, 0.9993, 0.055], ["Ga", 0.667, 0.1656, 0.055], ["Ga", 0.8337, 0.5005, 0.0549], ["Ga", 0.0014, 0.8339, 0.0549], ["Ga", 0.0003, 0.3333, 0.0541], ["N", 0.0, 0.5, 0.0681], ["N", 0.1667, 0.8333, 0.0681], ["N", 0.0, 0.0, 0.0681], ["N", 0.1667, 0.3333, 0.0681], ["N", 0.3333, 0.6667, 0.0681], ["N", 0.3333, 0.1667, 0.0681], ["N", 0.5, 0.5, 0.0681], ["N", 0.6667, 0.8333, 0.0681], ["N", 0.5, 0.0, 0.0681], ["N", 0.6667, 0.3333, 0.0681], ["N", 0.8333, 0.6667, 0.0681], ["N", 0.8333, 0.1667, 0.0681], ["Ga", 0.0, 0.5, 0.1092], ["Ga", 0.1667, 0.8333, 0.1092], ["Ga", 0.0, 0.0, 0.1092], ["Ga", 0.1667, 0.3333, 0.1092], ["Ga", 0.3333, 0.6667, 0.1092], ["Ga", 0.3333, 0.1667, 0.1092], ["Ga", 0.5, 0.5, 0.1092], ["Ga", 0.6667, 0.8333, 0.1092], ["Ga", 0.5, 0.0, 0.1092], ["Ga", 0.6667, 0.3333, 0.1092], ["Ga", 0.8333, 0.6667, 0.1092], ["Ga", 0.8333, 0.1667, 0.1092], ["N", 0.1667, 0.6667, 0.1227], ["N", 0.3333, 1.0, 0.1227], ["N", 0.1667, 0.1667, 0.1227], ["N", 0.3333, 0.5, 0.1227], ["N", 0.5, 0.8333, 0.1227], ["N", 0.5, 0.3333, 0.1227], ["N", 0.6667, 0.6667, 0.1227], ["N", 0.8333, 1.0, 0.1227], ["N", 0.6667, 0.1667, 0.1227], ["N", 0.8333, 0.5, 0.1227], ["N", 0.0, 0.8333, 0.1227], ["N", 1.0, 0.3333, 0.1227], ["Ga", 0.1667, 0.6667, 0.1638], ["Ga", 0.3333, 1.0, 0.1638], ["Ga", 0.1667, 0.1667, 0.1638], ["Ga", 0.3333, 0.5, 0.1638], ["Ga", 0.5, 0.8333, 0.1638], ["Ga", 0.5, 0.3333, 0.1638], ["Ga", 0.6667, 0.6667, 0.1638], ["Ga", 0.8333, 1.0, 0.1638], ["Ga", 0.6667, 0.1667, 0.1638], ["Ga", 0.8333, 0.5, 0.1638], ["Ga", 0.0, 0.8333, 0.1638], ["Ga", 1.0, 0.3333, 0.1638], ["N", 0.0, 0.5, 0.1772], ["N", 0.1667, 0.8333, 0.1772], ["N", 0.0, 0.0, 0.1772], ["N", 0.1667, 0.3333, 0.1772], ["N", 0.3333, 0.6667, 0.1772], ["N", 0.3333, 0.1667, 0.1772], ["N", 0.5, 0.5, 0.1772], ["N", 0.6667, 0.8333, 0.1772], ["N", 0.5, 0.0, 0.1772], ["N", 0.6667, 0.3333, 0.1772], ["N", 0.8333, 0.6667, 0.1772], ["N", 0.8333, 0.1667, 0.1772], ["Ga", 0.0, 0.5, 0.2184], ["Ga", 0.1667, 0.8333, 0.2184], ["Ga", 0.0, 0.0, 0.2184], ["Ga", 0.1667, 0.3333, 0.2184], ["Ga", 0.3333, 0.6667, 0.2184], ["Ga", 0.3333, 0.1667, 0.2184], ["Ga", 0.5, 0.5, 0.2184], ["Ga", 0.6667, 0.8333, 0.2184], ["Ga", 0.5, 0.0, 0.2184], ["Ga", 0.6667, 0.3333, 0.2184], ["Ga", 0.8333, 0.6667, 0.2184], ["Ga", 0.8333, 0.1667, 0.2184], ["N", 0.1667, 0.6667, 0.2318], ["N", 0.3333, 1.0, 0.2318], ["N", 0.1667, 0.1667, 0.2318], ["N", 0.3333, 0.5, 0.2318], ["N", 0.5, 0.8333, 0.2318], ["N", 0.5, 0.3333, 0.2318], ["N", 0.6667, 0.6667, 0.2318], ["N", 0.8333, 1.0, 0.2318], ["N", 0.6667, 0.1667, 0.2318], ["N", 0.8333, 0.5, 0.2318], ["N", 0.0, 0.8333, 0.2318], ["N", 1.0, 0.3333, 0.2318], ["H", 0.3333, 1.0, 0.2533], ["H", 0.1667, 0.1667, 0.2533], ["H", 0.3333, 0.5, 0.2533], ["H", 0.5, 0.8333, 0.2533], ["H", 0.6667, 0.6667, 0.2533], ["H", 0.6667, 0.1667, 0.2533], ["H", 0.8333, 0.5, 0.2533], ["H", 0.0, 0.8333, 0.2533], ["H", 1.0, 0.3333, 0.2533], ["O", 0.9922, 0.4932, 0.6296], ["O", 0.946, 0.6742, 0.8771], ["O", 0.2213, 0.3519, 0.6267], ["Ga", 0.8314, 0.9139, 0.7456], ["O", 0.1925, 0.1569, 0.9171], ["O", 0.6936, 0.768, 0.7226], ["O", 0.7021, 0.159, 0.7799], ["O", 0.8414, 0.579, 0.7329], ["Si", 0.7355, 0.1383, 0.9004], ["O", 0.8766, 0.4413, 0.6774], ["O", 0.2866, 0.6702, 0.9595], ["O", 0.7809, 0.276, 0.7297], ["Ga", 0.3807, 0.9989, 0.7376], ["O", 0.9221, 0.4494, 0.9629], ["Si", 0.8297, 0.5888, 0.7688], ["Si", 0.7129, 0.1283, 0.7452], ["O", 0.6942, 0.6927, 0.6734], ["O", 0.5467, 0.9896, 0.962], ["O", 0.9656, 0.7324, 0.7778], ["O", 0.1099, 0.3596, 0.8562], ["O", 0.5949, 0.6654, 0.8182], ["O", 0.7318, 0.475, 0.9286], ["O", 0.9561, 0.7161, 0.6839], ["O", 0.2019, 0.013, 0.8163], ["O", 0.8608, 0.7186, 0.9635], ["Si", 0.0453, 0.6112, 0.8854], ["O", 0.7755, 0.9997, 0.6792], ["Ga", 0.2981, 0.8213, 0.6428], ["O", 0.7364, 0.0017, 0.8259], ["O", 0.2208, 0.432, 0.7694], ["O", 0.6395, 0.2939, 0.9643], ["Ga", 0.351, 0.063, 0.8397], ["O", 0.8663, 0.1798, 0.8795], ["O", 0.6727, 0.8359, 0.9618], ["O", 0.2698, 0.4845, 0.6732], ["O", 0.1874, 0.6732, 0.8668], ["O", 0.3494, 0.1627, 0.6255], ["Si", 0.1594, 0.2842, 0.7858], ["Ga", 0.6503, 0.8299, 0.6902], ["O", 0.5009, 0.2675, 0.7622], ["Ga", 0.421, 0.9646, 0.888], ["O", 0.2489, 0.3218, 0.8154], ["O", 0.9952, 0.2052, 0.7896], ["Ga", 0.0047, 0.6288, 0.6566], ["O", 0.8688, 0.3044, 0.8315], ["Si", 0.8982, 0.7842, 0.8883], ["O", 0.4625, 0.1657, 0.672], ["Si", 0.6836, 0.983, 0.9512], ["O", 0.6016, 0.3941, 0.7106], ["Ga", 0.7113, 0.6296, 0.9384], ["O", 0.1637, 0.8209, 0.9598], ["O", 0.1725, 0.7373, 0.8135], ["Si", 0.6917, 0.6843, 0.6395], ["O", 0.3583, 0.1647, 0.719], ["Ga", 0.133, 0.8489, 0.7934], ["O", 0.1942, 0.6994, 0.6714], ["O", 0.2521, 0.8393, 0.7188], ["Si", 0.4863, 0.6609, 0.8421], ["Ga", 0.404, 0.6135, 0.6516], ["O", 0.4659, 0.7611, 0.6791], ["O", 0.3712, 0.6909, 0.8275], ["Si", 0.6304, 0.6919, 0.7847], ["O", 0.0684, 0.0218, 0.9639], ["Ga", 0.7507, 0.8983, 0.8515], ["Si", 0.7856, 0.3782, 0.9436], ["Si", 0.3139, 0.1996, 0.8934], ["O", 0.7023, 0.9973, 0.9174], ["Ga", 0.8111, 0.7031, 0.7082], ["O", 0.63, 0.2775, 0.6275], ["O", 0.0959, 0.6417, 0.9184], ["Si", 0.3147, 0.143, 0.6848], ["Ga", 0.638, 0.284, 0.7894], ["O", 0.7792, 0.2665, 0.9219], ["Ga", 0.0981, 0.8567, 0.7056], ["O", 0.5955, 0.1041, 0.8839], ["O", 0.1976, 0.9859, 0.6794], ["O", 0.8898, 0.8726, 0.8623], ["O", 0.802, 0.6424, 0.6273], ["O", 0.3295, 0.0712, 0.8792], ["Ga", 0.8355, 0.1613, 0.8074], ["O", 0.5519, 0.025, 0.7342], ["O", 0.7992, 0.4457, 0.7838], ["Si", 0.9492, 0.3232, 0.8605], ["O", 0.8098, 0.0617, 0.7405], ["O", 0.3467, 0.8602, 0.918], ["Ga", 0.9093, 0.332, 0.6526], ["O", 0.9607, 0.8755, 0.725], ["O", 0.2836, 0.9756, 0.7693], ["O", 0.209, 0.1889, 0.7692], ["O", 0.0221, 0.2568, 0.6658], ["O", 0.3498, 0.7, 0.6256], ["Si", 0.4742, 0.3271, 0.7325], ["Ga", 0.3248, 0.1456, 0.787], ["Si", 0.1883, 0.1759, 0.9503], ["O", 0.4773, 0.1959, 0.8137], ["O", 0.683, 0.5876, 0.773], ["O", 0.4593, 0.306, 0.908], ["O", 0.4077, 0.4265, 0.7354], ["Ga", 0.8869, 0.0618, 0.6498], ["O", 0.0252, 0.8816, 0.9098], ["Ga", 0.5196, 0.3393, 0.9434], ["O", 0.2665, 0.2473, 0.866], ["Si", 0.1914, 0.3286, 0.6601], ["O", 0.8255, 0.1736, 0.6292], ["O", 0.3761, 0.9119, 0.8493], ["Si", 0.4801, 0.1577, 0.6386], ["Si", 0.2522, 0.3631, 0.8479], ["O", 0.4838, 0.6457, 0.7689], ["O", 0.3424, 0.2027, 0.9627], ["O", 0.8231, 0.1161, 0.9642], ["O", 0.5497, 0.5082, 0.9599], ["Si", 0.3562, 0.5279, 0.7504], ["O", 0.7519, 0.7168, 0.9056], ["O", 0.9549, 0.4465, 0.8798], ["Si", 0.2717, 0.7478, 0.8383], ["O", 0.3935, 0.5065, 0.8555], ["O", 0.2614, 0.248, 0.6757], ["Ga", 0.0221, 0.8516, 0.9458], ["O", 0.1327, 0.7899, 0.6274], ["Si", 0.2306, 0.7441, 0.938], ["Ga", 0.3008, 0.7099, 0.7022], ["O", 0.1633, 0.297, 0.9616], ["O", 0.5243, 0.5648, 0.6306], ["O", 0.0005, 0.0279, 0.6291], ["O", 0.3064, 0.6048, 0.7288], ["O", 0.758, 0.8476, 0.7798], ["O", 0.578, 0.7766, 0.8651], ["O", 0.4553, 0.9955, 0.6302], ["Ga", 0.7758, 0.4105, 0.711], ["O", 0.7021, 0.827, 0.627]]}, "definitions": "The barrier for holes is the channel's valence edge less the insulator's, and that for electrons is the insulator's conduction edge less the channel's. By our own rule, the glass's valence edge passes over one filled level for every 20 anions, which in oxides usually puts it 0.2 to 0.7 eV under the highest, and with nitrogen can put it further. Its conduction edge passes over up to as many empty levels that are spread over fewer than ten atoms.", "run_times": ["r²SCAN and HSE06 on the channel's crystal (4 atoms): 11 s on 16 vCPUs (Intel Xeon).", "melt, quench and vibrations of the glass with PET-MAD, 6 runs (121 atoms): 2,472 to 2,570 s each on 4 vCPUs (AMD EPYC).", "r²SCAN relaxation of the glass in the DFT code, 6 runs (121 atoms): 271 to 536 s each on 16 vCPUs (AMD EPYC, Intel Xeon).", "levels of the glass in the DFT code, once with HSE06 and twice with dielectric-dependent PBE0, 6 runs (121 atoms): 306 to 722 s each on 16 vCPUs (AMD EPYC).", "melt and quench of the insulator on the channel with PET-MAD, 10 runs (298 atoms): 1,031 to 2,038 s each on 16 vCPUs (AMD EPYC, Intel Xeon).", "r²SCAN relaxation of the stack in the DFT code, 10 runs (388 atoms): 245 to 901 s each on 16 vCPUs (AMD EPYC, Intel Xeon)."]}